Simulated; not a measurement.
{"formula": "C10S2Cl6", "space_group": "Pc", "property": "spin–orbit splittings at the band edges", "method": {"name": "r²SCAN with spin–orbit coupling", "program": "dft", "known_error": "In our tests on 11 semiconductors with no atom heavier than tellurium, r²SCAN's split-off energies were typically 5% under the measured ones (in Carrier and Wei, arXiv:cond-mat/0403409), while its gaps are usually too narrow, and its spin splittings have had only one test against measurement (Sakano et al., arXiv:1205.3005)."}, "notes": ["The bands, and so the gap, were made self-consistent with spin–orbit coupling, with no atom moved.", "Coordinates of k are in the reciprocal axes of the conventional cell.", "The remaining notes are on the crystal's structure and ground state.", "In a crystal of molecules, the gap in r²SCAN+rVV10 was typically 35 to 45% narrower than by G₀W₀ in our tests."], "values": {"r²SCAN_gap_without_the_coupling_eV": 2.15, "r²SCAN_gap_with_the_coupling_eV": 2.15, "valence_top_at": "near k = (0.17, 0.13, −0.13)", "conduction_bottom_at": "Γ", "valence_spin_splitting_meV": 1, "conduction_spin_splitting_meV": 0, "conduction_spin_splitting_coefficient_α_eV_Å": "under 0.05"}, "structure": {"cell": {"a": 10.621, "b": 3.775, "c": 17.59, "beta": 120.99}, "sites": [["C", "2a", 0, 0.0169, 0], ["C", "2a", 0.037, 0.2738, 0.1379], ["C", "2a", 0.0927, 0.1359, 0.0875], ["C", "2a", 0.567, 0.3138, 0.0103], ["C", "2a", 0.6369, 0.1858, 0.9682], ["C", "2a", 0.6526, 0.4498, 0.0967], ["C", "2a", 0.7913, 0.1795, 0.0123], ["C", "2a", 0.8056, 0.4559, 0.1408], ["C", "2a", 0.8503, 0.0351, 0.9635], ["C", "2a", 0.882, 0.3095, 0.1009], ["S", "2a", 0.5399, 0.0256, 0.8602], ["S", "2a", 0.7275, 0.1189, 0.3573], ["Cl", "2a", 0.067, 0.1539, 0.4374], ["Cl", "2a", 0.1648, 0.3868, 0.2454], ["Cl", "2a", 0.2779, 0.1071, 0.1301], ["Cl", "2a", 0.379, 0.2995, 0.9557], ["Cl", "2a", 0.5621, 0.388, 0.6466], ["Cl", "2a", 0.8936, 0.3456, 0.7434]], "relaxed_in": "r²SCAN+rVV10", "starting_structure": "a calculated one from the Materials Cloud three-dimensional crystals database, as copied in the data set Massive Atomic Diversity"}, "ground_state": {"method": "r²SCAN+rVV10", "program": "dft", "energy_above_hull_meV_per_atom": 144, "magnetic_order": "none"}, "notes_on_the_results": {"notes": ["Without the coupling, neither edge is a threefold level that lies clear of the other bands, so no split-off energy is given.", "Spins at the valence edge: the band's two branches lie 1.1 meV apart. The edge is a valley away from the k-points at which time reversal makes them meet, so it has no linear coefficient.", "Spins at the conduction edge: the band's two branches lie within 1 meV of each other. Near Γ they have no splitting that is linear in k, or one with a coefficient under 0.05 eV Å."]}, "run_times": {"this_property": ["r²SCAN single point (36 atoms, 18 k-points): 38 s on 4 vCPUs (Intel Xeon).", "r²SCAN single point (36 atoms, 60 k-points): 28 s on 16 vCPUs (Intel Xeon).", "r²SCAN single point with band energies, 2 runs (36 atoms, 18 k-points): 24 s (bands at 22 k-points) and 44 s (bands at 52 k-points) on 16 vCPUs (Intel Xeon).", "r²SCAN+SOC single point with band energies (36 atoms, 18 k-points, with a search for the band edges over many further k-points): 4.1 min on 16 vCPUs (Intel Xeon).", "Together these used 94 vCPU-minutes."]}}